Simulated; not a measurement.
{"formula": "Rb3Sc3TiS8", "space_group": "R-3m", "property": "band gap", "method": {"name": "HSE06, without phonons or spin–orbit coupling, but for the values that name the coupling", "program": "dft", "known_error": "In our tests on 150 semiconductors to which it gave 1 to 4 eV, HSE06 missed the measured gap by 0.3 eV on average, and was up to about 1 eV too narrow in ionic ones."}, "structure": {"cell": {"a": 7.441, "c": 23.119}, "sites": [["Rb", "9d", 0.5, 0, 0.5], ["Sc", "9e", 0.5, 0, 0], ["Ti", "3a", 0, 0, 0], ["S", "6c", 0, 0, 0.2721], ["S", "18h", 0.1599, 0.8401, 0.0596]], "relaxed_in": "r²SCAN+rVV10", "starting_structure": "a calculated one from the Alexandria database"}, "values": {"band_gap_eV": 1.96, "gap_type": "direct", "valence_top_at": "Γ", "conduction_bottom_at": "Γ", "least_direct_gap_eV": 1.96, "band_gap_with_spin_orbit_eV": 1.93}, "ground_state": {"method": "r²SCAN+rVV10", "program": "dft", "energy_above_hull_meV_per_atom": 19, "band_gap_eV": 1.24, "magnetic_order": "none"}, "notes_on_the_results": {"notes": ["The gap with spin–orbit coupling is HSE06's, less the 0.03 eV that the coupling takes from the gap in r²SCAN on this structure."]}, "run_times": {"this_property": ["HSE06 single point with band energies (15 atoms, 50 k-points, bands at 2 k-points): 14 s on 16 vCPUs (AMD EPYC).", "r²SCAN single point, 2 runs (15 atoms): 8 s (25 k-points) and 19 s (100 k-points) on 4 vCPUs (Intel Xeon).", "r²SCAN single point with band energies (15 atoms, 25 k-points, bands at 39 k-points): 11 s on 16 vCPUs (Intel Xeon).", "r²SCAN single point with band energies (15 atoms, 25 k-points, bands at 3 k-points): 9 s on 4 vCPUs (Intel Xeon).", "r²SCAN+SOC single point with band energies (15 atoms, 25 k-points, with a search for the band edges over many further k-points): 19 s on 16 vCPUs (Intel Xeon).", "Together these used 14 vCPU-minutes.", "Of these, the runs added for a study of the band edges with spin–orbit coupling (methods run: r²SCAN, r²SCAN+SOC) used 10 vCPU-minutes.", "A calculation may also rest on runs that weren't added for it."]}}